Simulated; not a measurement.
{"subject": "Diffusion of one Al adatom at a B step (with a triangular microfacet), with Cu in every second site of its edge, of Al(111)", "series": ["Al adatoms at a B step (with a triangular microfacet) of Al(111), with a solute in its edge, in which the solute changes"], "substrate": "The cell has Al₉₄Cu₂ and one adatom, in 11.28 × 13.23 Å at 90°, and is 25.3 Å high. It was cut from the fcc crystal (a = 3.990 Å in r²SCAN+rVV10), with close-packed rows along x, and its lowest 48 atoms are held. The slab is the vicinal (3 3 2) face, whose straight steps have no kinks and lie only five or six rows apart. The added element's arrangement is a chosen model, and wasn't compared with others, such as mixed, clustered or misfitted ones. The clean slab was relaxed in each semilocal method, also from one random shake, which found nothing lower by over 0.02 eV. No other reconstruction was tried, whatever the real face does.", "method": {"r²SCAN+rVV10": "Plane-wave PAW in the DFT code, with a cutoff of 450 eV (the middle of a smooth one), 3 × 3 k-points centred on Γ, Gaussian smearing of 0.15 eV extrapolated to zero, and a dipole correction. Sites and saddles were run without spin, unless a test of each found a lower magnetic state. Each site and saddle is converged to 0.03 eV/Å on DFT's own forces, and each saddle's DFT curvature along its path is negative or nearly zero, unless a doubt says otherwise. Forces had an SCF tolerance of 1e-6 eV an atom, which is looser than the default. Each energy had the default, and the program's search for lower electronic states.", "PBEsol": "Converged in the same way at its own lattice constant (+0.6%), with a cutoff of 420 eV. Its points began at r²SCAN+rVV10's, and it had no search of its own for other sites or paths.", "RPBE": "Converged in the same way at its own lattice constant (+1.9%), with a cutoff of 420 eV. Its points began at r²SCAN+rVV10's, and it had no search of its own for other sites or paths.", "search": "The learned potential PET-MAD-S v1.6.0, corrected to this case's 35 r²SCAN+rVV10 points, proposed the structures. From 23 unlike places it found 7 sites and traced 8 paths between sites, and 3 exchanges with one surface atom, of which DFT followed the lowest if it came within about 0.6 eV of the hops. Every energy here is DFT's, but which sites a saddle joins, and the stability of each point in other directions, rest on that corrected potential.", "left_out": "The energies have no zero-point or thermal part, and no spin–orbit coupling. The cell is neutral, and the surface has no defects but those named."}, "known_errors": ["Against 5 measured barriers along steps, r²SCAN+rVV10's median error is 35% (0.27 eV), and against 10 measured Ehrlich–Schwoebel barriers it is 0.15 eV (120% of their mean size), with 0.68 eV the worst. PBEsol's are 39% and 136%, and RPBE's 30% and 98%. Always guessing the median measured value would err by 18% and 0.05 eV (44%), so both miss our marks. It was noticed afterwards that one measured descent probably counts from a trap at the step's brink. Counted so, r²SCAN+rVV10's median error falls to 0.10 eV (85%), which still misses. Real steps have kinks, at which descent can be easier. On flat faces, mostly of metals, r²SCAN+rVV10's barriers have a median error of 26% against 87 measurements, which misses our mark of 20%.", "Against 26 measured adsorption energies of metal atoms, nearly all on metals, r²SCAN+rVV10's median error is 26% (0.53 eV; always guessing the measured median gives 15%), and it binds too strongly in 21. That misses our mark of 10%.", "A harder search from other starts, begun on another potential, was made for 7 random cases of this sort (1 slower one had not ended, and may do worse). It changed none of 27 barriers by over 0.03 eV, and 1 more had a value in only one of the searches. Rearranged structures are only met by chance, and it met one over 0.1 eV below the usual search's lowest in none of those cases.", "In 4 random cases at steps, one more layer with a finer k-mesh and more vacuum changed barriers by a mean of 0.02 eV (4% of their mean size) and at most 0.05 eV, and adsorption energies by a mean of 0.01 eV (1% or less of their mean size) and at most 0.01 eV. It changed one case's Ehrlich–Schwoebel barriers by more, from +0.09 to -0.06 eV by a hop, and from -0.07 to -0.16 by exchange. Wider terraces weren't tried. "], "meanings": "An adsorption energy is from the clean slab and the free atom, and is negative where the atom binds. The terrace's hop runs along the step, between the first and second rows behind the edge's own. A barrier for descending counts from the lowest site at the brink, or from the terrace's if the brink has none. An Ehrlich–Schwoebel barrier is the descent's saddle less that of the terrace's hop. In an exchange the adatom takes the place of an atom of the edge, and pushes it out to the step's foot. Exchange on the terrace and along the foot isn't covered, though on some (100) faces it is the terrace's easier move.", "energies_eV": {"barrier for hopping along the step's foot": {"r²SCAN+rVV10": 0.46, "PBEsol": 0.467, "RPBE": 0.382}, "barrier for descending by a hop": {"r²SCAN+rVV10": 0.256, "PBEsol": 0.244, "RPBE": 0.221}, "barrier for descending by exchange": {"r²SCAN+rVV10": 0.256, "PBEsol": 0.244, "RPBE": 0.221}, "energy at the step's foot, from the terrace": {"RPBE": -0.563}, "adsorption energy at the step's foot": {"r²SCAN+rVV10": -3.456, "PBEsol": -3.558, "RPBE": -2.889}}, "agreement_between_methods": ["The barrier for hopping along the step's foot spans 0.085 eV among these 3 methods, or 19% of their mean size.", "The adsorption energy at the step's foot spans 0.669 eV among these 3 methods, or 20% of their mean size.", "Of descent by a hop and descent by exchange, the two lie within 0.02 eV in r²SCAN+rVV10, PBEsol and RPBE.", "They agree on the sign of each energy that more than one of them gives."], "rates_per_second": {"about": "At 25, 100, 250 and 400 °C, for crossing one copy of that saddle from the site that its barrier counts from, by transition-state theory with no tunnelling or recrossing. Every method takes r²SCAN+rVV10's prefactors, which treat the adatom alone, on a held slab, as a quantum harmonic oscillator. The prefactors haven't been checked against measurements, and an error of 0.1 eV in a barrier changes a rate 49-fold at 25 °C and 5.6-fold at 400 °C.", "hopping on the terrace": {"prefactor": "3.2e12, 3.2e12, 3.2e12, 3.1e12 (from vibrations of 1.9, 5.5 and 6.6 THz at the site, and 3.7 and 6.1 THz across the saddle)", "note": "The barrier is under 3 kT from 400 °C in r²SCAN+rVV10, PBEsol and RPBE. The motion is then no longer by separate hops, and the rate is only a scale.", "r²SCAN+rVV10": "7.1e9, 2.4e10, 9.7e10, 2.1e11", "PBEsol": "8.7e9, 2.8e10, 1.1e11, 2.3e11", "RPBE": "1.4e10, 4.2e10, 1.4e11, 2.9e11", "fastest_over_slowest": "2, 1.8, 1.5, 1.4"}, "hopping along the step's foot": {"prefactor": "3.7e12, 3.7e12, 3.7e12, 3.7e12 (from vibrations of 3.6, 6.5 and 6.8 THz at the site, and 5.4 and 8.1 THz across the saddle)", "r²SCAN+rVV10": "6.2e4, 2.3e6, 1.4e8, 1.3e9", "PBEsol": "4.7e4, 1.8e6, 1.2e8, 1.2e9", "RPBE": "1.3e6, 2.6e7, 7.7e8, 5.1e9", "fastest_over_slowest": "27, 14, 6.6, 4.3"}, "descending by a hop": {"prefactor": "3.2e12, 3.2e12, 3.2e12, 3.2e12 (from vibrations of 2.8, 5.5 and 6.2 THz at the site, and 5.0 and 6.0 THz across the saddle)", "r²SCAN+rVV10": "1.5e8, 1.1e9, 1.1e10, 3.9e10", "PBEsol": "2.4e8, 1.6e9, 1.4e10, 4.8e10", "RPBE": "5.9e8, 3.3e9, 2.4e10, 7.1e10", "fastest_over_slowest": "3.9, 3, 2.2, 1.8"}, "descending by exchange": {"prefactor": "3.2e12, 3.2e12, 3.2e12, 3.2e12 (from vibrations of 2.8, 5.5 and 6.2 THz at the site, and 5.0 and 6.0 THz across the saddle)", "r²SCAN+rVV10": "1.5e8, 1.1e9, 1.1e10, 3.9e10", "PBEsol": "2.4e8, 1.6e9, 1.4e10, 4.8e10", "RPBE": "5.9e8, 3.3e9, 2.4e10, 7.1e10", "fastest_over_slowest": "3.9, 3, 2.2, 1.8"}}, "sites_and_saddles_in_r²SCAN+rVV10": {"terrace site": {"nearest_neighbours_A": "2 Al at 2.60, 1 Al at 2.88", "distance_beyond_the_edge's_row_A": -4.58, "height_over_the_edge's_row_A": 1.99, "most_displaced_atom_of_the_slab": "Al, by 0.20 Å", "adatom's_Hirshfeld_moment_muB": 0.0, "change_in_the_work_function_eV": 0.07, "atoms_around_the_adatom_A": "Al 0.00 0.00 0.00; Al 1.60 0.20 -2.04; Al -1.59 0.19 -2.05; Al 0.00 2.48 -1.47; Al 0.01 -2.12 -2.28; Al -2.85 2.63 -1.58; Al 2.89 2.62 -1.58"}, "saddle on the terrace": {"nearest_neighbours_A": "1 Al at 2.67, 2 Al at 2.72", "distance_beyond_the_edge's_row_A": -3.21, "height_over_the_edge's_row_A": 2.11, "most_displaced_atom_of_the_slab": "Al, by 0.08 Å", "adatom's_Hirshfeld_moment_muB": 0.0, "change_in_the_work_function_eV": 0.08, "adatom's_rough_share_of_the_motion_along_the_path": 0.62, "atoms_around_the_adatom_A": "Al 0.00 0.00 0.00; Al 0.00 -1.21 -2.38; Al 1.45 1.30 -1.90; Al -1.45 1.30 -1.90; Al 2.82 -1.13 -2.30; Al -2.82 -1.13 -2.30; Cu 0.00 3.42 -1.86"}, "site at the brink": {"energy_over_the_terrace_site_eV": 0.071, "nearest_neighbours_A": "2 Al at 2.61, 1 Al at 2.85, 1 Al at 2.93", "distance_beyond_the_edge's_row_A": -2.32, "height_over_the_edge's_row_A": 1.97, "most_displaced_atom_of_the_slab": "Cu, by 0.24 Å", "adatom's_Hirshfeld_moment_muB": 0.0, "change_in_the_work_function_eV": 0.06, "atoms_around_the_adatom_A": "Al 0.00 0.00 0.00; Al 1.63 0.38 -2.00; Al -1.64 0.37 -2.00; Al -0.01 2.47 -1.43; Al 0.00 -1.96 -2.18; Al 2.86 -2.06 -2.36; Al -2.86 -2.07 -2.36"}, "saddle of the descent by a hop": {"energy_over_the_terrace_site_eV": 0.326, "nearest_neighbours_A": "1 Al at 2.60, 1 Al at 2.62, 1 Cu at 3.05", "distance_beyond_the_edge's_row_A": -0.95, "height_over_the_edge's_row_A": 2.03, "most_displaced_atom_of_the_slab": "Al, by 0.24 Å", "adatom's_Hirshfeld_moment_muB": 0.0, "change_in_the_work_function_eV": 0.06, "adatom's_rough_share_of_the_motion_along_the_path": 0.94, "atoms_around_the_adatom_A": "Al 0.00 0.00 0.00; Al 1.04 1.47 -1.88; Al -0.58 -1.06 -2.33; Cu -1.90 1.11 -2.11; Al 2.27 -0.95 -2.15; Al -3.37 -1.00 -2.24"}, "site at the step's foot": {"nearest_neighbours_A": "1 Cu at 2.53, 1 Al at 2.64, 1 Al at 2.66, 1 Al at 2.77, 1 Al at 2.88", "distance_beyond_the_edge's_row_A": 2.19, "height_over_the_edge's_row_A": -0.2, "most_displaced_atom_of_the_slab": "Al, by 0.35 Å", "adatom's_Hirshfeld_moment_muB": 0.0, "change_in_the_work_function_eV": -0.01, "atoms_around_the_adatom_A": "Al 0.00 0.00 0.00; Cu 0.99 -2.27 -0.50; Al -0.44 -0.93 -2.43; Al 1.07 1.66 -1.79; Al -1.82 -2.08 -0.23; Al -1.76 1.51 -1.70; Al 2.38 -0.79 -2.09; Al -3.28 -0.82 -2.18"}, "saddle along the step's foot": {"energy_over_the_terrace_site_eV": -0.275, "nearest_neighbours_A": "2 Al at 2.55, 2 Al at 2.90", "distance_beyond_the_edge's_row_A": 2.42, "height_over_the_edge's_row_A": -0.07, "most_displaced_atom_of_the_slab": "Al, by 0.15 Å", "adatom's_Hirshfeld_moment_muB": 0.0, "change_in_the_work_function_eV": -0.03, "adatom's_rough_share_of_the_motion_along_the_path": 0.9, "atoms_around_the_adatom_A": "Al 0.00 0.00 0.00; Al 0.00 1.48 -2.07; Al -0.01 -2.53 -0.30; Al 1.43 -1.07 -2.28; Al -1.44 -1.07 -2.28; Al 2.82 1.38 -2.00; Al -2.83 1.38 -2.00; Cu 2.89 -2.57 -0.68; Cu -2.89 -2.57 -0.68"}}, "clean_surface": {"work_function_eV": {"r²SCAN+rVV10": 4.22, "PBEsol": 4.19, "RPBE": 4.06}}, "free_atom": {"moment_muB": {"r²SCAN+rVV10": 1.0, "PBEsol": 1.0, "RPBE": 1.0}}, "run_times": ["r²SCAN+rVV10 relaxation of a bulk metal in the DFT code (1 atoms): 7 s on 8 vCPUs (AMD EPYC).", "r²SCAN+rVV10 relaxation of a clean slab (96 atoms): 229 s on 16 vCPUs (AMD EPYC).", "search for sites and paths on the learned potential PET-MAD-S v1.6.0 (97 atoms): 1,055 s on 8 vCPUs (AMD EPYC).", "r²SCAN+rVV10 single points that steer the search in the DFT code, 6 runs (97 atoms): 58 to 231 s each on 16 vCPUs (AMD EPYC, AMD EPYC 9755, Intel Xeon 6975P-C, Intel Xeon Platinum 8488C).", "search for sites and paths on the learned potential PET-MAD-S v1.6.0, corrected to the DFT points so far, 3 runs (97 atoms): 559 to 1,316 s each on 8 vCPUs (AMD EPYC, Intel Xeon).", "r²SCAN+rVV10 points that settle a minimum, and its search for lower states, in the DFT code, 3 runs (97 atoms): 210 to 260 s each on 16 vCPUs (AMD EPYC).", "r²SCAN+rVV10 points that settle a saddle, and its search for lower states, in the DFT code, 4 runs (97 atoms): 275 to 561 s each on 16 vCPUs (AMD EPYC, Intel Xeon).", "r²SCAN+rVV10 single point of a clean slab, with the search for lower states, in the DFT code (96 atoms): 472 s on 16 vCPUs (AMD EPYC 9755).", "r²SCAN+rVV10 states of a free atom in the DFT code (1 atoms): 222 s on 8 vCPUs (AMD EPYC).", "r²SCAN+rVV10 single points for the adatom's vibrations in the DFT code, 6 runs (97 atoms): 127 to 248 s each on 16 vCPUs (AMD EPYC, AMD EPYC 9755, Intel Xeon).", "PBEsol relaxation of a bulk metal in the DFT code (1 atoms): 5 s on 8 vCPUs (AMD EPYC).", "PBEsol relaxation of a clean slab, 2 runs (96 atoms): 39 to 116 s each on 16 vCPUs (AMD EPYC, Intel Xeon).", "PBEsol single point of a clean slab, with the search for lower states, in the DFT code (96 atoms): 201 s on 16 vCPUs (Intel Xeon 6975P-C).", "PBEsol states of a free atom in the DFT code (1 atoms): 65 s on 8 vCPUs (AMD EPYC).", "PBEsol points that settle a minimum, and its search for lower states, in the DFT code, 3 runs (97 atoms): 117 to 369 s each on 16 vCPUs (AMD EPYC, Intel Xeon).", "PBEsol points that settle a saddle, and its search for lower states, in the DFT code, 4 runs (97 atoms): 145 to 160 s each on 16 vCPUs (AMD EPYC, Intel Xeon).", "RPBE relaxation of a bulk metal in the DFT code (1 atoms): 6 s on 8 vCPUs (AMD EPYC).", "RPBE relaxation of a clean slab, 2 runs (96 atoms): 26 to 193 s each on 16 vCPUs (AMD EPYC, AMD EPYC 9755).", "RPBE single point of a clean slab, with the search for lower states, in the DFT code (96 atoms): 183 s on 16 vCPUs (Intel Xeon).", "RPBE states of a free atom in the DFT code (1 atoms): 41 s on 8 vCPUs (AMD EPYC).", "RPBE points that settle a minimum, and its search for lower states, in the DFT code, 3 runs (97 atoms): 124 to 172 s each on 16 vCPUs (AMD EPYC).", "RPBE points that settle a saddle, and its search for lower states, in the DFT code, 4 runs (97 atoms): 148 to 200 s each on 16 vCPUs (AMD EPYC, Intel Xeon)."]}